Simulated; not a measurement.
{"formula": "MoO3", "space_group": "P6_3/m", "property": "point defect", "of": {"defect": "Ce on Mo's site"}, "method": {"name": "r²SCAN supercell at one k-point, searched from several starting structures in PBEsol, corrected for its size, and set against HSE06's band edges", "program": "VASP 6.6.1, with our DFT code for the band edges and the permittivity, and pydefect 0.10.1 for the correction", "known_error": "Levels of a 4f shell weren't checked against measurement, but in r²SCAN Eu's lay 1.1 and 2.9 eV nearer the valence band, in two crystals, than an empirical model of spectra puts them; formation energies were 0.5 eV off for Schottky and Frenkel pairs, nearly all in halides, and a like calculation of neutral oxygen vacancies was 0.8 eV off."}, "notes": ["Charges from +4 to −2 were calculated, in a supercell of 72 atoms whose images lie 10.7 Å apart. There, at one mean-value k-point, away from Γ, VASP relaxed 26 defect structures with PBEsol, and then, with r²SCAN, the best at each charge that the defect held. A relaxation stops, often at its first step in the second functional, once it is predicted to gain under 4 meV more in the first or 8 meV in the second, and that gain is counted. One that runs out of steps may have up to 50 meV left. The size correction (after Kumagai and Oba) uses a static permittivity of 7.7 to 15.1 by axis.", "Only the nearest neighbours are listed, so longer bonds may be left out.", "The remaining notes are on the crystal's structure and ground state.", "In a wide-gap oxide of Ti, V, Nb, Ta, Mo or W, the gap in r²SCAN is typically 0 to 15% below the measured edge of absorption, by our tests."], "caution": "Some of these results are doubtful; see the notes after them.", "structure": {"cell": {"a": 10.745, "c": 3.692}, "sites": [["Mo", "6h", 0.1086, 0.461, 0.25], ["O", "6h", 0.0141, 0.2818, 0.25], ["O", "6h", 0.2153, 0.7155, 0.25], ["O", "6h", 0.5013, 0.422, 0.25]], "relaxed_in": "r²SCAN", "starting_structure": "a calculated one from the Open Quantum Materials Database"}, "values": {"stable_charges": null, "transition_levels": null, "formation_energy_with_fermi_level_at_valence_band_top_eV": null, "formation_energy_with_fermi_level_in_mid_gap_eV": null}, "ground_state": {"method": "r²SCAN", "program": "our DFT code", "energy_above_hull_meV_per_atom": 45, "magnetic_order": "none"}, "notes_on_the_results": {"notes": ["The band edges are HSE06's, by our DFT code, 4.3 eV apart. Aligned by the mean electrostatic potential, HSE06's valence-band top lies 0.74 eV below r²SCAN's, and its conduction-band bottom 0.42 eV above r²SCAN's, whose gap is 3.16 eV with the supercell's settings. Unless it is said below, a deep level stays put while those edges move, so its depth changes by that edge's shift.", "The defect's levels aren't settled, since at a charge of +3 and +1 a run didn't finish or didn't settle.", "The study goes on without counting those runs of the defect, so none of the numbers below is settled. As the Fermi level rises through the gap, the defect's charge goes from +3 to +1, then −2. (+3/+1) lies 0.90 eV above the valence-band top and 3.42 eV below the conduction-band bottom. It takes more than one electron at once (negative U), and there the charge +2 lies 0.68 eV higher. (+1/−2) lies 2.64 eV above the valence-band top and 1.68 eV below the conduction-band bottom. It takes more than one electron at once, but there the charge 0 lies 0.09 eV higher and −1 lies 0.04 eV higher, so near that a negative U isn't shown.", "At a charge of −2, it has 2 O at 1.82 to 2.10 Å, where Mo had 4 O at 1.67 to 1.96 Å (of which 2 O are now 2.39 Å away), and lies 0.7 Å off the site, and one O atom has moved 0.8 Å away from the defect's site. At a charge of +1, with one unpaired electron and 97% of the atoms' spin on two O and one Ce, it has 7 O at 2.22 to 2.66 Å, where Mo had 5 O at 1.67 to 2.38 Å, and lies 0.7 Å off the site, and one O atom has moved 3.3 Å off its site, and two O have formed a bond of 1.29 Å. At a charge of +3, with one unpaired electron and 85% of the atoms' spin on two O, it has 4 O at 2.09 to 2.52 Å, where Mo had 5 O at 1.67 to 2.38 Å (of which 1 O is now 3.19 Å away), and lies 0.5 Å off the site, and one O atom has moved 3.2 Å away from the defect's site, and two O have formed a bond of 1.28 Å.", "Formation energy, not settled: 2.01 eV with the Fermi level in mid-gap (−1.96 eV at the valence-band top and −0.88 eV at the conduction-band bottom), with chemical potentials, counted from the elements at 0 K, of −11.15 eV for Ce and −8.14 eV for Mo, in equilibrium with solid Mo₉O₂₆ from the Materials Project and solid CeO₂ from the Materials Project. By these energies the crystal can't form from O₂ at 1000 K and 1 bar (−1.10 eV for O), so, of the growths that its competing phases allow, the one that needs the least of that gas is taken, whether or not it is the best. Where the energy is below zero, the defect would form until it had moved the Fermi level. These energies put the crystal 11 meV per atom above its competing phases of other formulas, which is within the functional's error, so it is taken as level with them, which narrows the chemical potentials' range or fixes them.", "At a charge of −2 the defect can capture a hole from the valence-band top, which frees 2.60 eV. Its luminescence isn't settled, since its levels aren't, so these numbers are only for information. The atoms then move, by 8.1 amu^½ Å in mass-weighted distance, and give 0.96 eV to phonons, so the emission peaks at 1.64 eV. Of that relaxation, 0.21 eV is the correction for the cell's size, mostly for the ions' polarisation beyond it. The motion and its forces are only those within the cell. By the forces that set off that motion, the phonons' mean energy is 49 meV, and so the Huang–Rhys factor is 19. That makes the band 0.51 eV wide at half its height in the cold, and 0.60 eV at 300 K. The two states' parabolas cross 0.70 eV up, which is the classical barrier to capture without light. Any error in HSE06's gap passes into these energies. This capture is at the level (−1/−2), 2.60 eV above the valence-band top and 1.72 eV below the conduction-band bottom. That isn't among the levels above, since the state at a charge of −1 misses being stable by 0.04 eV where it comes nearest. In that state, with one unpaired electron and 82% of the atoms' spin on one Ce and one O, it has 2 O at 1.85 Å, where Mo had 4 O at 1.67 to 1.96 Å (of which 2 O are now 2.45 Å away), and lies 1.1 Å off the site, and one O atom has moved 0.7 Å away from the defect's site.", "At a charge of +3 and +1 at least one starting structure didn't settle, or rearranged the whole cell, and is left out. Where Ce has a partly filled d or f shell, its levels are less sure, since r²SCAN misplaces such a shell. Spin–orbit coupling is left out, though it is strong in the f shell of Ce.", "The remaining notes are on the crystal's structure and ground state.", "The crystal lies 45 meV per atom above another structure of this formula, one from the Materials Project in space group P2_1/c.", "Another structure of this formula, a measured one (COD 9014987) in space group Pnma, lies 17 meV per atom below the crystal."]}, "run_times": {"this_property": ["Our DFT code, r²SCAN single point (24 atoms, 54 k-points): 16 s on 4 vCPUs (Intel Xeon).", "Our DFT code, HSE06 single point with band energies, 2 runs (24 atoms, 20 k-points): 56 s (bands at 1 k-point) and 1.8 min (bands at 2 k-points) on 16 vCPUs (Intel Xeon).", "Our DFT code, r²SCAN single point with band energies (24 atoms, 72 k-points, bands at 4 k-points): 12 s on 4 vCPUs (Intel Xeon).", "Our DFT code, r²SCAN DFPT Γ-point phonons, permittivity and Born charges with their ground state (24 atoms, 54 k-points, further k-points of its own for the field's response): 58 s on 16 vCPUs (AMD EPYC).", "pydefect, finite-size charge corrections, 27 runs: 2 to 4 s each on 4 vCPUs, summing to 63 s.", "Its runs, timed or not, include those on the perfect crystal, and any on an element, but not those behind its hull of competing phases."]}}